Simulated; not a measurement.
{"formula": "Sr2ScGeSe5", "space_group": "Cmc2_1", "property": "surface energy and work function", "of": {"face": "(0 0 1)", "terminations": ["half a plane of Sr, with Se at 0.63 Å and Sr at 1.67 Å beneath it as cut", "half a plane of Sr, with Se at 0.64 Å and Ge at 1.51 Å beneath it as cut"]}, "method": {"name": "r²SCAN+rVV10 on a slab", "program": "dft", "known_error": "In our r²SCAN tests, work functions were 0.2 eV too low on average and up to 0.7 (37 faces of 16 crystals), and five elements' mean surface energies within 21% of measurement; compounds' are untested."}, "notes": ["The surface stress is rough: in our test on one face of a metal, it went from 0.8 to 1.9 N/m with the mesh and the thickness.", "The cut leaves half of one plane on each side, and a face that ends in a whole plane can have very different values.", "The cut breaks 14.4 Sr–Se (3.14 to 3.39 Å) and 2.6 Ge–Se (2.38 Å) bonds per nm², besides 1.3 Sr–Se (3.78 Å) contacts, for the two new faces together.", "The slab's two sides differ, so its energy and stress are their means, and any pair of numbers is in the order of the terminations.", "The slab is bare and stoichiometric. A learned potential (PET-OMat) chose its cut and starting positions, from which r²SCAN+rVV10 relaxed it, with its middle held. A reconstruction may have been missed, and no other thickness was tried."], "structure": {"cell": {"a": 4.291, "b": 17.792, "c": 12.308}, "sites": [["Sr", "4a", 0, 0.1192, 0], ["Sr", "4a", 0, 0.1266, 0.3641], ["Sc", "4a", 0, 0.2088, 0.6592], ["Ge", "4a", 0, 0.4421, 0.2416], ["Se", "4a", 0, 0.0486, 0.6494], ["Se", "4a", 0, 0.2945, 0.0205], ["Se", "4a", 0, 0.3116, 0.3119], ["Se", "4a", 0, 0.3538, 0.6794], ["Se", "4a", 0, 0.4988, 0.9154]], "relaxed_in": "r²SCAN+rVV10", "starting_structure": "a calculated one from the Alexandria database", "slab": {"atoms": 36, "thickness_A": 12.3, "surface_cell": {"a": 8.58, "b": 9.15, "gamma": 76.4}}}, "values": {"mean_surface_energy_J_per_m2": 0.73, "work_function_eV": [4.52, 4.35], "mean_tensile_surface_stress_averaged_over_directions_N_per_m": 1.5, "outer_atoms_move_out_from_slab_middle_A": [{"Sr": -0.44}, {"Sr": -0.66}]}, "ground_state": {"method": "r²SCAN+rVV10", "program": "dft", "energy_above_hull_meV_per_atom": 58, "magnetic_order": "none"}, "notes_on_the_results": {"notes": ["Another cut of this face gives 0.73 J/m², as the mean of its two sides."]}, "run_times": {"this_property": ["The learned potential PET-OMat, first guess at the structure, which DFT may not use (18 atoms): 13 s on 4 vCPUs (AMD EPYC).", "The learned potential PET-OMat, screening and relaxations of candidate slabs, 3 runs (at most 112 atoms): from 62 s (1 face) to 8.6 min (15 faces) on 16 vCPUs, summing to 11 min.", "r²SCAN+rVV10 relaxation in a fixed cell, 4 runs (cell with vacuum): from 1.7 min (18 atoms, 36 k-points, 7 steps) to 10 min (90 atoms, 9 k-points, 10 steps) on 16 vCPUs (Intel Xeon), summing to 18 min.", "r²SCAN+rVV10 single point, 8 runs: from 52 s (18 atoms, 520 k-points) to 5.9 min (90 atoms, 20 k-points, cell with vacuum) on 16 vCPUs, summing to 23 min.", "Together these used 14 vCPU-hours.", "These runs were for 4 cuts of its faces together."]}}